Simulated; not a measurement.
{"material": "amorphous Sn₄₅Al₂₈In₂₇ oxide", "family": "amorphous oxide semiconductors", "design": {"base": "Sn", "second": "Al", "second_percent": 28, "third": "In", "third_percent": 27, "fourth": null, "fourth_percent": 0}, "nominal_atomic_percent": {"Al": 10.28, "In": 9.91, "O": 63.3, "Sn": 16.51}, "method": "One cell of this glass, which learned potentials quenched from the melt and DFT then relaxed. One cell's values scatter about the glass's. Springs kept the hot anions from pairing. So fast a quench leaves more disorder than a real glass has, and the composition may really crystallise or unmix. VASP then calculated the cells in r²SCAN+rVV10 at one k-point, without spin. A cell counts as relaxed if no force is over 0.15 eV/Å. A learned potential proposes how the ions follow a strain or a field, and directions in which it slides are pinned. That can leave one cell's modulus a fifth too high. The moduli are Voigt's averages, an upper bound. Neighbours are counted within 1.32 times the cation's usual distance to its three nearest anions, and their means are over the cations. The mean bond length averages each kind of bond's median. The formation energy is from the elements' crystals and molecules, whose runs had their own cutoff and k-meshes, with no correction. The electrons' responses are plain r²SCAN's. The spectrum is of independent electrons on a finer mesh, with the empty bands raised by HSE06's shift. Tauc's line is fitted where α is 30,000 to 200,000 per cm, and no gap is given where it ends well below the cells' lowest transitions. The index is at 633 nm, from ε∞ in a finite field, with that spectrum's dispersion.", "check_against_measurements": {"summary": "Against measurements on dense films and bulk glasses of oxides and oxynitrides, this method's mean error, and its root-mean-square error in a change, were: density 1% low and 5% (45 cases); Young's modulus 18% low and 21% (29 cases); index 1% high and 3% (34 cases); dielectric constant κ 3% low and 37% (76 cases); Tauc gap 13% low and 23% (31 cases, and 1 with no value). Over amorphous materials of all sorts, they were 1% high and 2% for 50 bond lengths, and 1% high and 13% for 53 coordination numbers. No formation energy or thermal conductivity was compared.", "properties": {"density": {"bar": "met", "least_change_taken_as_resolved": "12%"}, "Young's modulus": {"bar": "missed, with an error in a change of 21% (23% among films), against a bar of 11% and 64% for predicting no change", "least_change_taken_as_resolved": "26%"}, "refractive index": {"bar": "missed, with an error in a change of 4.1% among films, against a bar of 3.5% and 19% for predicting no change", "least_change_taken_as_resolved": "7%"}, "dielectric constant κ": {"bar": "missed, with an error in a change of 37% (45% among films), against a bar of 15% and 90% for predicting no change", "least_change_taken_as_resolved": "57%"}, "mean bond length": {"bar": "missed, with an error in a change of 2.7% among films, against a bar of 2% and 22% for predicting no change", "least_change_taken_as_resolved": "4%"}, "mean coordination number": {"bar": "missed, with an error in a change of 13% (15% among films), against a bar of 10% and 69% for predicting no change", "least_change_taken_as_resolved": "17%"}}}, "atoms_in_the_cell": {"Al": 10, "In": 10, "O": 62, "Sn": 16}, "density_g_per_cm3": 5.931, "youngs_modulus_gpa": 125.026, "mean_coordination": 5.556, "mean_bond_length_angstrom": 2.034, "formation_energy_ev_per_atom": -2.115, "bulk_modulus_gpa": 107.527, "shear_modulus_gpa": 47.858, "failures": [], "structure_from_the_learned_potential": {"cubic_cell_side_angstrom": 10.671, "positions_angstrom": {"Al": [[4.732, 1.976, 0.804], [3.196, 5.715, 8.18], [8.115, 3.585, 2.566], [5.77, 7.344, 9.798], [2.145, 10.258, 1.34], [2.098, 7.641, 2.849], [0.14, 10.235, 10.156], [0.161, 2.17, 7.485], [1.713, 0.118, 7.21], [4.932, 2.772, 8.751]], "In": [[4.699, 0.405, 5.77], [7.449, 1.727, 7.743], [1.241, 5.74, 4.782], [10.211, 5.401, 1.523], [4.535, 7.494, 5.232], [4.87, 9.616, 2.848], [3.119, 3.327, 6.027], [7.431, 4.44, 9.798], [9.488, 9.877, 7.36], [9.803, 8.334, 2.545]], "O": [[6.823, 4.725, 2.957], [4.127, 4.121, 7.895], [2.601, 4.731, 10.023], [0.545, 3.305, 8.884], [8.598, 1.952, 1.947], [2.24, 9.514, 10.113], [0.838, 1.165, 0.175], [5.498, 7.675, 3.283], [2.587, 6.688, 1.281], [4.03, 2.053, 4.561], [4.285, 6.563, 7.061], [2.066, 5.002, 6.772], [10.652, 1.954, 4.157], [9.21, 1.538, 6.602], [10.51, 3.656, 6.52], [5.868, 6.415, 0.724], [1.772, 1.792, 6.676], [1.736, 0.652, 2.794], [6.737, 10.067, 1.589], [4.959, 4.393, 5.362], [0.835, 8.787, 3.693], [0.457, 3.432, 1.205], [10.398, 8.886, 9.074], [1.614, 6.678, 8.446], [6.486, 6.831, 5.878], [6.527, 3.55, 8.118], [7.551, 2.49, 4.137], [10.433, 6.298, 6.088], [8.402, 7.338, 3.915], [0.524, 10.059, 6.083], [1.985, 3.903, 4.228], [2.829, 6.889, 4.253], [0.562, 6.528, 2.887], [3.027, 2.732, 1.352], [0.047, 6.709, 10.603], [3.303, 10.218, 7.596], [5.181, 3.58, 10.512], [0.488, 9.368, 1.084], [9.095, 0.144, 10.598], [8.634, 6.968, 1.42], [3.911, 9.455, 4.875], [7.957, 4.672, 6.022], [9.149, 10.211, 3.484], [9.509, 4.293, 3.44], [3.396, 1.87, 9.305], [6.517, 6.056, 8.778], [3.804, 0.358, 0.854], [8.546, 2.611, 9.374], [9.22, 5.475, 8.737], [6.169, 10.597, 4.25], [8.721, 7.927, 7.313], [5.341, 1.514, 7.358], [0.373, 0.533, 8.397], [7.661, 10.425, 8.25], [8.555, 4.195, 0.866], [5.345, 9.12, 9.721], [5.76, 1.123, 10.014], [7.515, 8.162, 10.036], [5.804, 2.088, 2.227], [4.167, 4.763, 2.559], [3.976, 6.738, 9.661], [3.039, 8.999, 2.182]], "Sn": [[4.081, 5.311, 0.685], [5.894, 5.214, 6.964], [9.184, 3.196, 5.141], [0.297, 5.179, 7.774], [7.136, 10.171, 10.229], [9.604, 2.132, 0.271], [6.96, 6.671, 2.498], [1.901, 7.478, 10.257], [3.967, 10.528, 9.48], [7.491, 0.673, 3.02], [1.553, 2.641, 2.836], [0.353, 10.636, 4.161], [1.94, 2.887, 10.293], [5.24, 3.488, 3.613], [9.167, 7.368, 9.341], [8.462, 6.646, 5.767]]}}, "structure_relaxed_by_dft": {"cubic_cell_side_angstrom": 10.646, "positions_angstrom": {"Al": [[4.774, 1.986, 0.781], [3.202, 5.755, 8.229], [8.053, 3.539, 2.583], [5.786, 7.322, 9.794], [2.178, 10.263, 1.266], [2.107, 7.628, 2.799], [0.16, 10.212, 10.07], [0.159, 2.152, 7.498], [1.735, 0.098, 7.188], [4.919, 2.786, 8.719]], "In": [[4.641, 0.466, 5.695], [7.43, 1.725, 7.71], [1.246, 5.822, 4.819], [10.174, 5.328, 1.575], [4.518, 7.556, 5.238], [4.85, 9.636, 2.789], [3.076, 3.358, 6.034], [7.395, 4.4, 9.798], [9.469, 9.843, 7.316], [9.761, 8.257, 2.589]], "O": [[6.773, 4.704, 2.983], [4.127, 4.146, 7.879], [2.59, 4.69, 9.975], [0.518, 3.249, 8.925], [8.609, 1.917, 1.96], [2.239, 9.583, 10.027], [0.879, 1.099, 0.198], [5.485, 7.712, 3.292], [2.489, 6.711, 1.191], [3.853, 2.077, 4.419], [4.26, 6.573, 7.036], [2.061, 5.036, 6.816], [0.054, 1.947, 4.18], [9.217, 1.507, 6.6], [10.504, 3.645, 6.549], [5.873, 6.405, 0.753], [1.782, 1.787, 6.694], [1.714, 0.622, 2.731], [6.733, 10.079, 1.59], [4.948, 4.3, 5.367], [0.849, 8.77, 3.646], [0.499, 3.376, 1.247], [10.391, 8.787, 9.057], [1.619, 6.704, 8.51], [6.451, 6.788, 5.831], [6.516, 3.548, 8.09], [7.588, 2.447, 4.154], [10.402, 6.305, 6.129], [8.369, 7.333, 3.954], [0.552, 10.009, 6.066], [1.936, 3.965, 4.26], [2.849, 6.902, 4.22], [0.559, 6.508, 2.889], [3.077, 2.707, 1.366], [10.542, 6.536, 10.524], [3.338, 10.191, 7.54], [5.192, 3.589, 10.475], [0.549, 9.161, 0.964], [9.12, 0.121, 10.581], [8.599, 6.91, 1.469], [3.837, 9.494, 4.803], [7.943, 4.633, 5.994], [9.152, 10.169, 3.485], [9.457, 4.281, 3.436], [3.408, 1.867, 9.292], [6.601, 6.085, 8.746], [3.868, 0.356, 0.848], [8.524, 2.567, 9.369], [9.145, 5.414, 8.627], [6.145, 10.591, 4.256], [8.636, 7.926, 7.29], [5.313, 1.537, 7.297], [0.379, 0.494, 8.377], [7.665, 10.403, 8.237], [8.516, 4.142, 0.884], [5.359, 9.101, 9.696], [5.786, 1.143, 9.957], [7.509, 8.158, 10.08], [5.829, 2.138, 2.223], [4.073, 4.828, 2.518], [4.085, 6.65, 9.622], [3.04, 8.977, 2.11]], "Sn": [[4.037, 5.373, 0.633], [5.863, 5.204, 6.951], [9.206, 3.188, 5.139], [0.313, 5.168, 7.821], [7.148, 10.163, 10.213], [9.611, 2.121, 0.287], [6.921, 6.654, 2.527], [1.586, 7.611, 10.298], [3.999, 10.508, 9.422], [7.504, 0.658, 3.049], [1.671, 2.617, 2.899], [0.381, 10.606, 4.147], [1.949, 2.861, 10.307], [5.134, 3.535, 3.549], [9.05, 7.299, 9.263], [8.432, 6.597, 5.775]]}}, "run_times": ["melt and quench on the learned potential PET-MAD-S 1.6 (with VASP's single points, to correct its pressure), 6 runs (98 to 101 atoms): 2,081 to 4,568 s each on 16 vCPUs (AMD EPYC, Intel Xeon).", "r²SCAN+rVV10 relaxation in VASP, 6 runs (98 to 101 atoms): 547 to 863 s each on 16 vCPUs (AMD EPYC, Intel Xeon).", "r²SCAN response to a field in VASP, 4 runs (98 to 101 atoms): 1,108 to 3,718 s each on 16 vCPUs (AMD EPYC, Intel Xeon).", "r²SCAN+rVV10 force constants in VASP, 4 runs (98 to 101 atoms): 633 to 1,534 s each on 16 vCPUs (AMD EPYC, Intel Xeon).", "r²SCAN+rVV10 elastic constants in VASP, 6 runs (98 to 101 atoms): 956 to 1,806 s each on 16 vCPUs (AMD EPYC, Intel Xeon).", "HSE06 levels in VASP, 4 runs (98 to 101 atoms): 192 to 335 s each on 16 vCPUs (AMD EPYC, Intel Xeon).", "r²SCAN optical spectrum in VASP, 4 runs (98 to 101 atoms): 1,110 to 2,195 s each on 16 vCPUs (AMD EPYC, Intel Xeon)."]}